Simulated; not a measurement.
{"formula": "NH4Sn(SO4)F", "space_group": "P2_1/c", "property": "relaxed structure and formation energy", "method": {"name": "r²SCAN+rVV10", "program": "dft", "known_error": "On layered crystals in our tests, it missed measured formation enthalpies by 0.08 eV per atom and volumes by 1.9% on average. Its competing phases and elements may have used any of our builds. Put on one zero, their energies agreed within 0.13 meV per atom in nine of ten, but about one magnetic run in fifty ended in another state."}, "notes": ["The values with spin–orbit coupling rest on a further run, with no atom moved. All the others leave it out.", "The hull is built from a list of measured and predicted phases of these elements, in the same method. Most of those were relaxed by a learned potential and then loosely by DFT, which in a few left the potential's cell as it was.", "The formation energy leaves out zero-point energy, which matters with so much hydrogen, and in our tests those of compounds rich in N–H bonds lay 0.06 to 0.19 eV per atom below their measured enthalpies.", "A label such as H1 counts that element's sites, in the structure's order.", "The gap in r²SCAN+rVV10 is typically 20 to 30% too narrow, by our tests."], "caution": "Some of these results are doubtful; see the notes after them.", "values": {"formation_energy_eV_per_atom": -1.265, "energy_above_hull_meV_per_atom": 45, "cohesive_energy_eV_per_atom": 4.01, "band_gap_eV": 4.46, "gap_is_direct": false, "least_direct_gap_eV": 4.54, "density_g_per_cm3": 3.09, "volume_Å3_per_atom": 11.27, "magnetic_order": "none", "formation_energy_with_spin_orbit_eV_per_atom": -1.262, "band_gap_with_spin_orbit_eV": 4.44, "least_direct_gap_with_spin_orbit_eV": 4.52, "dimensions_of_bonding": 2, "is_polar": false, "nearest_neighbours_Å": {"N–H": 1.03, "S–O": 1.45, "H–F": 1.79, "Sn–F": 2.03}, "neighbours": {"N": "4 H at 1.03 Å", "H1 and H4": "1 N at 1.03 Å, facing 1 F at 1.79 to 1.82 Å (N–H···F 166 to 172°)", "H2 and H3": "1 N at 1.03 Å, facing 1 O at 1.88 to 1.90 Å (N–H···O 163 to 176°)", "Sn": "1 F at 2.03 Å and 3 O (1 at 2.20, 1 at 2.37 and 1 at 2.43 Å) [SnFO₃, all to one side, with angles of 74 to 149°]", "S": "4 O (1 at 1.45, 2 at 1.49 and 1 at 1.50 Å)", "O1, O2 and O4": "1 S at 1.49 to 1.50 Å and 1 Sn at 2.20 to 2.43 Å (S–O–Sn 120 to 127°)", "O3": "1 S at 1.45 Å", "F": "2 H at 1.79 and 1.82 Å (bonded to other atoms) and 1 Sn at 2.03 Å"}, "lowest_mixture_of_other_formulas": [{"formula": "(NH4)3(HSO4)(SO4)", "space_group": "P-1", "share_of_atoms": 0.361, "formation_energy_eV_per_atom": -0.974}, {"formula": "(NH4)2SnF6", "space_group": "P-3m1", "share_of_atoms": 0.236, "formation_energy_eV_per_atom": -1.547, "structure_is_from": "the Materials Project"}, {"formula": "Sn(SO4)2·2H2O", "space_group": "P2_1/c", "share_of_atoms": 0.177, "formation_energy_eV_per_atom": -1.391}, {"formula": "SnO2", "space_group": "P4_2/mnm", "share_of_atoms": 0.177, "formation_energy_eV_per_atom": -1.953, "structure_is_from": "the Materials Project"}, {"formula": "S", "share_of_atoms": 0.035}, {"formula": "N2", "space_group": "P4_2/mnm", "share_of_atoms": 0.014, "formation_energy_eV_per_atom": -0.047, "structure_is_from": "the Materials Project"}], "energy_above_that_mixture_meV_per_atom": 45}, "structure": {"cell": {"a": 4.79, "b": 13.935, "c": 8.107, "beta": 89.87}, "sites": [["N", "4e", 0.2354, 0.0518, 0.2399], ["H", "4e", 0.048, 0.0743, 0.2885], ["H", "4e", 0.2325, 0.06, 0.1138], ["H", "4e", 0.2641, -0.0198, 0.2645], ["H", "4e", 0.3979, 0.0902, 0.2901], ["Sn", "4e", 0.1823, 0.7388, 0.9757], ["S", "4e", 0.2793, 0.1443, 0.765], ["O", "4e", 0.1231, 0.1307, 0.6063], ["O", "4e", 0.2045, 0.2405, 0.8323], ["O", "4e", 0.2161, 0.0674, 0.8805], ["O", "4e", 0.4162, 0.6439, 0.7753], ["F", "4e", 0.2708, 0.6309, 0.1363]], "relaxed_in": "r²SCAN+rVV10", "before_relaxation": {"source": "a measured one from the Crystallography Open Database", "space_group": "P2_1/c", "cell": {"a": 4.877, "b": 14.266, "c": 8.1, "beta": 90.02}, "sites": [["N", "4e", 0.2366, 0.0505, 0.2443], ["H", "4e", 0.118, 0.07, 0.283], ["H", "4e", 0.219, 0.055, 0.13], ["H", "4e", 0.259, 0.003, 0.249], ["H", "4e", 0.4, 0.076, 0.275], ["Sn", "4e", 0.1991, 0.7339, 0.9761], ["S", "4e", 0.2656, 0.1464, 0.7662], ["O", "4e", 0.1033, 0.1314, 0.6123], ["O", "4e", 0.1992, 0.2408, 0.8303], ["O", "4e", 0.2046, 0.0738, 0.8842], ["O", "4e", 0.4406, 0.6436, 0.7784], ["F", "4e", 0.2702, 0.6296, 0.1379]]}}, "measured": ["Measured at an unlisted temperature: a = 4.877 Å, b = 14.266 Å, c = 8.100 Å and β = 90.02° (Kokunov et al., Zhurnal Neorganicheskoi Khimii 46, 266, 2001; COD 1531541). The relaxed volume is 4.0% smaller. In the measured cell, the relaxed fractional coordinates put every atom but H within 0.13 Å of its measured place, and every H within 0.35 Å. A measured place of H is often rough, above all where it was found with X-rays, which hardly see H and put it too near the atom that it is bonded to."], "notes_on_the_results": {"notes": ["DFT reaches this structure both by itself and after a learned potential has taken the relaxation's first steps. No distortion of lower symmetry was looked for, except any that an order of spins or orbitals brings, so the crystal may be unstable against one.", "Through its 3 O and 1 F, Sn shares corners with 3 S. Through its 4 O, S shares corners with 3 Sn. That count leaves out N.", "The strongest bonds, judged by their lengths, form layers and separate NH₄ groups, and the shortest contact between those is H–F at 1.79 Å. Between atoms other than H it is N–F at 2.80 Å.", "The formation energy is relative to N₂ molecules, H₂ molecules, grey Sn, orthorhombic S₈, O₂ molecules and F₂ molecules.", "Learned potentials relaxed some other structures of this formula and put them higher, and DFT didn't calculate them, so one may still be lower.", "The relaxed crystal is itself among the listed phases, one from the Materials Project, and the Materials Project or the COD lists a sample in its space group.", "No moments survive from a start with parallel spins.", "The band gap is indirect, from a point near k = (0.26, 0.06, −0.33) to the zone-boundary point k = (0.5, 0, 0). The least direct gap lies at the zone-boundary point k = (0.5, 0, 0). Here k is in the reciprocal axes of the conventional cell."]}, "run_times": {"relaxation_and_ground_state": ["The learned potential PET-MAD, first guess at the structure, which DFT may not use (48 atoms): 15 s on 4 vCPUs (Intel Xeon).", "r²SCAN+rVV10 single point, 3 runs (48 atoms): from 6 s (12 k-points) to 24 s (20 k-points, spin-polarised) on 16 vCPUs (AMD EPYC), summing to 45 s.", "r²SCAN+rVV10 relaxation, 4 runs (48 atoms): from 19 s (72 k-points, 2 steps) to 43 s (20 k-points, 14 steps) on 16 vCPUs (AMD EPYC), summing to 1.8 min.", "r²SCAN+rVV10 single point with band energies, 3 runs (48 atoms, 20 k-points): from 13 s (bands at 15 k-points) to 18 s (bands at 20 k-points) on 16 vCPUs (AMD EPYC), summing to 49 s.", "r²SCAN+rVV10+SOC single point with band energies (48 atoms, 12 k-points, bands at 13 k-points): 42 s on 16 vCPUs (AMD EPYC).", "Together these used 66 vCPU-minutes."]}}